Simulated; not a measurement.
{"series": "Core levels after adsorption of pyridine on Si(111)", "what_changes": "how the surface is ended", "about": "These values are gathered from the members' own records, and the series may have further members that aren't given here. A pair of members is compared in the methods that have both. The methods disagree on it if two put it in opposite orders, each by more than any stated margin, and it's otherwise too close to tell if one is within that margin. Signs are counted likewise. A percentage is null where the mean size is within the margin. Agreement between methods doesn't show that they're right.", "quantities": [{"quantity": "N 1s binding energy from the clean face's vacuum level, in eV", "methods_and_checks": ["Plane-wave PAW DFT in VASP 6.6.1, as the difference of total energies with and without a core hole, corrected on a surface for the hole's periodic images. Each functional takes the same structure, which r²SCAN+rVV10 in our DFT code relaxed, mostly from a learned potential's proposal. Each element's binding energies are tied to one measured line, so the functionals' agreement on their size shows little, and it's their changes between members that test them. The runs have a frozen core, and on our test molecules r²SCAN's 2p shifts of Al, Si, P and S were on average 6 to 7% larger than all-electron PySCF's, by up to 0.6 eV, and some metals' were off by as large a share or more. A small shift whose initial- and final-state parts nearly cancel can be off by a larger one. A member with unlike atoms of an element gives the sort that its note names. Unless the quantity names an element, that atom can be of another element from one member to the next, as the one that binds comes first. Outside metals each face has its own zero, its vacuum level, so a change of binding energy between faces includes that of their potentials, and spectra wouldn't show it as it stands. Members can differ in their site and coverage, and their own records have the known errors."], "members": [{"member": "bare Si(111), with adatoms and rest atoms (2×2)", "note": "1s of N in pyridine, bonded to 2 C, and to Si of the surface", "r²SCAN": 403.51, "HSE06": 403.44, "PBEsol": 403.61}, {"member": "Si(111), with one F on each top Si atom", "note": "1s of N in pyridine, bonded to 2 C, and to Si of the surface", "r²SCAN": 407.0, "HSE06": 407.12, "PBEsol": 406.99}], "agreement": {"margin": 0.1, "all methods": {"on_each_member's_sign": {"agree": 2, "disagree": 0}, "on_each_pair's_order": {"agree": 1, "disagree": 0}}, "HSE06 against r²SCAN": {"on_each_member's_sign": {"agree": 2, "disagree": 0}, "on_each_pair's_order": {"agree": 1, "disagree": 0}, "mean_difference": 0.025, "mean_absolute_difference_as_percent_of_the_mean_size": 0.0, "mean_absolute_difference_in_changes_between_members_as_percent_of_their_mean_size": 5.4}, "PBEsol against r²SCAN": {"on_each_member's_sign": {"agree": 2, "disagree": 0}, "on_each_pair's_order": {"agree": 1, "disagree": 0}, "mean_difference": 0.045, "mean_absolute_difference_as_percent_of_the_mean_size": 0.0, "mean_absolute_difference_in_changes_between_members_as_percent_of_their_mean_size": 3.2}}}, {"quantity": "shift from free pyridine's N bonded to 2 C, in eV", "methods_and_checks": ["Plane-wave PAW DFT in VASP 6.6.1, as the difference of total energies with and without a core hole, corrected on a surface for the hole's periodic images. Each functional takes the same structure, which r²SCAN+rVV10 in our DFT code relaxed, mostly from a learned potential's proposal. Each element's binding energies are tied to one measured line, so the functionals' agreement on their size shows little, and it's their changes between members that test them. The runs have a frozen core, and on our test molecules r²SCAN's 2p shifts of Al, Si, P and S were on average 6 to 7% larger than all-electron PySCF's, by up to 0.6 eV, and some metals' were off by as large a share or more. A small shift whose initial- and final-state parts nearly cancel can be off by a larger one. A member with unlike atoms of an element gives the sort that its note names. Unless the quantity names an element, that atom can be of another element from one member to the next, as the one that binds comes first. Outside metals each face has its own zero, its vacuum level, so a change of binding energy between faces includes that of their potentials, and spectra wouldn't show it as it stands. Members can differ in their site and coverage, and their own records have the known errors."], "members": [{"member": "bare Si(111), with adatoms and rest atoms (2×2)", "note": "1s of N in pyridine, bonded to 2 C, and to Si of the surface; counted from free pyridine's N bonded to 2 C", "r²SCAN": -1.07, "HSE06": -1.17, "PBEsol": -1.08}, {"member": "Si(111), with one F on each top Si atom", "note": "1s of N in pyridine, bonded to 2 C, and to Si of the surface; counted from free pyridine's N bonded to 2 C", "r²SCAN": 2.42, "HSE06": 2.51, "PBEsol": 2.3}], "agreement": {"margin": 0.1, "all methods": {"on_each_member's_sign": {"agree": 2, "disagree": 0}, "on_each_pair's_order": {"agree": 1, "disagree": 0}}, "HSE06 against r²SCAN": {"on_each_member's_sign": {"agree": 2, "disagree": 0}, "on_each_pair's_order": {"agree": 1, "disagree": 0}, "mean_difference": -0.005, "mean_absolute_difference_as_percent_of_the_mean_size": 5.4, "mean_absolute_difference_in_changes_between_members_as_percent_of_their_mean_size": 5.4}, "PBEsol against r²SCAN": {"on_each_member's_sign": {"agree": 2, "disagree": 0}, "on_each_pair's_order": {"agree": 1, "disagree": 0}, "mean_difference": -0.065, "mean_absolute_difference_as_percent_of_the_mean_size": 3.7, "mean_absolute_difference_in_changes_between_members_as_percent_of_their_mean_size": 3.2}}}, {"quantity": "C 1s binding energy from the clean face's vacuum level, in eV", "methods_and_checks": ["Plane-wave PAW DFT in VASP 6.6.1, as the difference of total energies with and without a core hole, corrected on a surface for the hole's periodic images. Each functional takes the same structure, which r²SCAN+rVV10 in our DFT code relaxed, mostly from a learned potential's proposal. Each element's binding energies are tied to one measured line, so the functionals' agreement on their size shows little, and it's their changes between members that test them. The runs have a frozen core, and on our test molecules r²SCAN's 2p shifts of Al, Si, P and S were on average 6 to 7% larger than all-electron PySCF's, by up to 0.6 eV, and some metals' were off by as large a share or more. A small shift whose initial- and final-state parts nearly cancel can be off by a larger one. A member with unlike atoms of an element gives the sort that its note names. Unless the quantity names an element, that atom can be of another element from one member to the next, as the one that binds comes first. Outside metals each face has its own zero, its vacuum level, so a change of binding energy between faces includes that of their potentials, and spectra wouldn't show it as it stands. Members can differ in their site and coverage, and their own records have the known errors."], "members": [{"member": "bare Si(111), with adatoms and rest atoms (2×2)", "note": "1s of C in pyridine, bonded to H and 2 C, and to Si of the surface", "r²SCAN": 289.12, "HSE06": 289.11, "PBEsol": 289.2}, {"member": "Si(111), with one F on each top Si atom", "note": "1s of C in pyridine, bonded to H, N and C; its own record has a doubt. Its energy was slow to settle, probably as electrons drifted into a level that the hole pulls down, so every functional's value may include some or all of that transfer.", "HSE06": 292.64, "PBEsol": 292.4}]}, {"quantity": "shift from free pyridine's C bonded to H and 2 C, in eV", "methods_and_checks": ["Plane-wave PAW DFT in VASP 6.6.1, as the difference of total energies with and without a core hole, corrected on a surface for the hole's periodic images. Each functional takes the same structure, which r²SCAN+rVV10 in our DFT code relaxed, mostly from a learned potential's proposal. Each element's binding energies are tied to one measured line, so the functionals' agreement on their size shows little, and it's their changes between members that test them. The runs have a frozen core, and on our test molecules r²SCAN's 2p shifts of Al, Si, P and S were on average 6 to 7% larger than all-electron PySCF's, by up to 0.6 eV, and some metals' were off by as large a share or more. A small shift whose initial- and final-state parts nearly cancel can be off by a larger one. A member with unlike atoms of an element gives the sort that its note names. Unless the quantity names an element, that atom can be of another element from one member to the next, as the one that binds comes first. Outside metals each face has its own zero, its vacuum level, so a change of binding energy between faces includes that of their potentials, and spectra wouldn't show it as it stands. Members can differ in their site and coverage, and their own records have the known errors."], "members": [{"member": "bare Si(111), with adatoms and rest atoms (2×2)", "note": "1s of C in pyridine, bonded to H and 2 C, and to Si of the surface; counted from free pyridine's C bonded to H and 2 C (the one at 291.01 eV in r²SCAN, 1.39 and 1.39 Å from its heavy neighbours)", "r²SCAN": -1.89, "HSE06": -1.96, "PBEsol": -1.88}, {"member": "Si(111), with one F on each top Si atom", "note": "1s of C in pyridine, bonded to H and 2 C; counted from free pyridine's C bonded to H and 2 C (the one at 290.70 eV in r²SCAN, 1.39 and 1.39 Å from its heavy neighbours); its own record has a doubt. Its energy was slow to settle, probably as electrons drifted into a level that the hole pulls down, so every functional's value may include some or all of that transfer. Of its like atoms that share a line, only the one with the hole gives the shift. They differ in the gas, so a step to another member can include a change of atom.", "HSE06": 1.28, "PBEsol": 1.07}]}, {"quantity": "shift from free pyridine's C bonded to H, N and C, in eV", "methods_and_checks": ["Plane-wave PAW DFT in VASP 6.6.1, as the difference of total energies with and without a core hole, corrected on a surface for the hole's periodic images. Each functional takes the same structure, which r²SCAN+rVV10 in our DFT code relaxed, mostly from a learned potential's proposal. Each element's binding energies are tied to one measured line, so the functionals' agreement on their size shows little, and it's their changes between members that test them. The runs have a frozen core, and on our test molecules r²SCAN's 2p shifts of Al, Si, P and S were on average 6 to 7% larger than all-electron PySCF's, by up to 0.6 eV, and some metals' were off by as large a share or more. A small shift whose initial- and final-state parts nearly cancel can be off by a larger one. A member with unlike atoms of an element gives the sort that its note names. Unless the quantity names an element, that atom can be of another element from one member to the next, as the one that binds comes first. Outside metals each face has its own zero, its vacuum level, so a change of binding energy between faces includes that of their potentials, and spectra wouldn't show it as it stands. Members can differ in their site and coverage, and their own records have the known errors."], "members": [{"member": "bare Si(111), with adatoms and rest atoms (2×2)", "note": "1s of C in pyridine, bonded to H, C and N; counted from free pyridine's C bonded to H, N and C; its own record has a doubt. Its energy was slow to settle, probably as electrons drifted into a level that the hole pulls down, so every functional's value may include some or all of that transfer.", "r²SCAN": -1.69, "HSE06": -1.74, "PBEsol": -1.73}, {"member": "Si(111), with one F on each top Si atom", "note": "1s of C in pyridine, bonded to H, N and C; counted from free pyridine's C bonded to H, N and C; its own record has a doubt. Its energy was slow to settle, probably as electrons drifted into a level that the hole pulls down, so every functional's value may include some or all of that transfer.", "HSE06": 1.25, "PBEsol": 1.0}]}, {"quantity": "shift from the substrate's own line, of a surface atom that the species has changed, in eV", "methods_and_checks": ["Plane-wave PAW DFT in VASP 6.6.1, as the difference of total energies with and without a core hole, corrected on a surface for the hole's periodic images. Each functional takes the same structure, which r²SCAN+rVV10 in our DFT code relaxed, mostly from a learned potential's proposal. Each element's binding energies are tied to one measured line, so the functionals' agreement on their size shows little, and it's their changes between members that test them. The runs have a frozen core, and on our test molecules r²SCAN's 2p shifts of Al, Si, P and S were on average 6 to 7% larger than all-electron PySCF's, by up to 0.6 eV, and some metals' were off by as large a share or more. A small shift whose initial- and final-state parts nearly cancel can be off by a larger one. A member with unlike atoms of an element gives the sort that its note names. Unless the quantity names an element, that atom can be of another element from one member to the next, as the one that binds comes first. Outside metals each face has its own zero, its vacuum level, so a change of binding energy between faces includes that of their potentials, and spectra wouldn't show it as it stands. Members can differ in their site and coverage, and their own records have the known errors."], "members": [{"member": "bare Si(111), with adatoms and rest atoms (2×2)", "note": "2p3/2 of surface Si bonded to 3 Si, and to N of the species", "r²SCAN": 0.74, "HSE06": 0.76, "PBEsol": 0.66}, {"member": "Si(111), with one F on each top Si atom", "note": "2p3/2 of surface Si bonded to F and 3 Si, and to N of the species", "r²SCAN": 1.34, "HSE06": 1.35, "PBEsol": 1.19}], "agreement": {"margin": 0.1, "all methods": {"on_each_member's_sign": {"agree": 2, "disagree": 0}, "on_each_pair's_order": {"agree": 1, "disagree": 0}}, "HSE06 against r²SCAN": {"on_each_member's_sign": {"agree": 2, "disagree": 0}, "on_each_pair's_order": {"agree": 1, "disagree": 0}, "mean_difference": 0.015, "mean_absolute_difference_as_percent_of_the_mean_size": 1.4, "mean_absolute_difference_in_changes_between_members_as_percent_of_their_mean_size": 1.7}, "PBEsol against r²SCAN": {"on_each_member's_sign": {"agree": 2, "disagree": 0}, "on_each_pair's_order": {"agree": 1, "disagree": 0}, "mean_difference": -0.115, "mean_absolute_difference_as_percent_of_the_mean_size": 11.1, "mean_absolute_difference_in_changes_between_members_as_percent_of_their_mean_size": 11.7}}}]}